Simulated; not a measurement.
{"formula": "Sc6Ir5In", "space_group": "Immm", "property": "plasma frequency and Fermi velocity", "method": {"name": "r²SCAN", "program": "The DFT code and BoltzTraP2 26.3.1", "known_error": "In our tests on 28 metals, its plasma frequencies missed the measured ones by 13% in the median and were mostly too high, most of all in the magnets Fe and FeSn, at 1.7 and 2.6 times the measured."}, "notes": ["BoltzTraP2 interpolated the bands from 3306 irreducible k-points. The sums over the Fermi surface are at 300 K, without spin–orbit coupling. The plasma frequency is Drude's, unscreened. All electrons are taken to have one mean free path λ, which isn't calculated. Correlations that make electrons heavier are left out."], "values": {"plasma_frequency_eV": 2.29, "rms_fermi_velocity_1e5_m_per_s": 4.25, "resistivity_times_mean_free_path_1e-16_ohm_m2": 44.1, "lowest_plasma_frequency_eV": 2.1, "highest_plasma_frequency_eV": 2.58, "resistivity_times_mean_free_path_along_best_axis_1e-16_ohm_m2": 42.0, "resistivity_times_mean_free_path_along_worst_axis_1e-16_ohm_m2": 46.3}, "structure": {"cell": {"a": 4.629, "b": 6.474, "c": 13.903}, "sites": [["Sc", "4g", 0, 0.2362, 0], ["Sc", "8l", 0, 0.2563, 0.328], ["Ir", "2b", 0, 0.5, 0.5], ["Ir", "4i", 0, 0, 0.1669], ["Ir", "4j", 0.5, 0, 0.3361], ["In", "2c", 0.5, 0.5, 0]], "relaxed_in": "r²SCAN", "starting_structure": "a calculated one from the Alexandria database"}, "ground_state": {"method": "r²SCAN", "program": "dft", "energy_above_hull_meV_per_atom": 49, "magnetic_order": "none"}, "notes_on_the_results": {"notes": ["The plasma frequency is 2.58 eV along b, 2.18 along a and 2.10 along c, with a root mean square of 2.29. On their own k-mesh, these sums have 0.19 states per eV and atom at the Fermi level.", "The resistivity times λ is 42.0 × 10⁻¹⁶ Ω m² along a, 44.2 along c and 46.3 along b, with a harmonic mean of 44.1."]}, "run_times": {"this_property": ["r²SCAN single point with band energies, 12 runs (12 atoms, 240 k-points): from 12 s (bands at 159 k-points) to 54 s (bands at 1,102 k-points) on 16 vCPUs, summing to 5.4 min.", "BoltzTraP2, band interpolation and Boltzmann transport, 4 runs (12 atoms): from 4 s (7 bands, 66 irreducible k-points) to 9 s (7 bands, 1,178 irreducible k-points) on 4 vCPUs (AMD EPYC), summing to 24 s.", "BoltzTraP2, band interpolation and Boltzmann transport (12 atoms, 8 bands, 3,306 irreducible k-points): 52 s on 32 vCPUs (AMD EPYC).", "Together these used 1.9 vCPU-hours."]}}